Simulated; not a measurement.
{"material": "VH₂ on α-Ga₂O₃(0001)", "family": "contacts to zinc oxide and gallium oxide", "design": {"semiconductor": "alpha-Ga2O3", "face": "(0001)", "contact": "VH2"}, "name": "VH₂ on α-Ga₂O₃(0001)", "semiconductor": "alpha-Ga2O3", "semiconductor_face": "(0001)", "contact": "VH2", "contact_structure": "relaxed from COD 1538936", "contact_space_group": "Fm-3m", "spin": "none, so any magnetic order is left out", "terminating_element": null, "segregated_element": null, "method": "Periodic cells of alternating semiconductor and contact, each with two interfaces and its own orientation of the contact, which takes the strain. The learned potential PET-MAD chose each cell's endings and arrangement. Our DFT code then relaxed all but the semiconductor's middle in r²SCAN (PAW, 480 eV). A barrier joins r²SCAN's Fermi level to the bulk's HSE06 band edges through the electrostatic potential in that middle, with spin–orbit coupling in the valence edge. It and the interface energy are means of the cell's two interfaces. The interface energy is against the bulk semiconductor and the strained contact, whose strain energy is the learned potential's, at the chemical potentials given, which are in the middle of any range that is left free, and against the pure element for any added atoms. That with no reservoir has each cell at the potentials that favour it least, of those that the two crystals allow. A relaxation has settled once its forces are under 0.12 eV/Å and the next step promises under 0.03 eV, or once they are under 0.35 eV/Å and two steps have gained under 0.03 eV.", "check_against_measurements": {"summary": "This method failed its comparison with measurements on such contacts. Against published electron barriers of 28 contacts on ZnO and β-Ga₂O₃, it was 0.57 eV off (root mean square), and 0.28 eV too low on average. The difference between two contacts was 0.75 eV off, which is worse than the 0.25 eV of predicting none, as it makes barriers vary with the metal far more than measured ones do. Compounds and interface energies are unchecked. That comparison came before the search was made to favour stoichiometric faces, and a rerun of most of its cases was still worse than predicting none. The calculated gaps of ZnO and β-Ga₂O₃ are only 2.50 and 4.19 eV, against a measured 3.35 (as quoted in Allen's thesis, University of Canterbury, 2008) and 4.88 (as quoted by Mock et al., Physical Review B 96, 245205, 2017), so hole barriers are probably too low. So these values are this method's, and aren't known to be a real contact's.", "properties": {}}, "notes": ["every interface is clean and at 0 K; the search lets the outer 3 to 4 Å of each crystal mix, which for a reactive metal can take up most or all of the contact, as that may be only 11 Å thick", "the search is short and can miss the lowest arrangement, and the barriers have no image lowering or band bending", "the k-mesh is shifted to leave out the zone's centre, so states at a band's very edge aren't sampled; a negative barrier means that the Fermi level lies in the band, and its size is rough", "VASP supplied the band edges' small steps from the k-mesh to the true extrema, and the spin–orbit shift", "in choosing the cells, any more or less O than a stoichiometric face has was priced at whichever end of the semiconductor's range of chemical potentials favours it least"], "caution": "Some of these results are doubtful; see the notes after them.", "electron_barrier_eV": 1.05, "hole_barrier_eV": 3.58, "hse06_band_gap_eV": 4.62, "interface_energy_J_per_m2": -2.29, "interface_energy_with_no_reservoir_J_per_m2": 1.0, "values_are": "means over the cells", "cells_without_a_result": 0, "barrier_standard_error_eV": 0.27, "barrier_standard_error_is": "from the 0.27 eV by which such a contact's cells usually scatter", "chemical_potentials_against_the_elements_eV": {"Ga": -2.59, "O": -1.72, "V": -0.35, "H": -0.18}, "cells": [{"contact_face": "(111)", "contact_strains_percent": [-2.8, -2.8], "area_angstrom2": 43.0, "formula": "H60Ga34O60V36", "electron_barrier_eV": 1.05, "hole_barrier_eV": 3.58, "interface_energy_J_per_m2": -2.29, "depth_of_the_deepest_atom_whose_bonding_differs_from_the_bulks_angstrom": 5.2, "k_mesh": [6, 4, 1], "largest_force_eV_per_angstrom": 0.085, "relaxation_settled": true, "thickest_mixed_layer_angstrom": 0.0, "contact_atoms": 96, "contact_atoms_over_3.6_angstrom_from_the_semiconductors": 60, "structure_from_the_learned_potential": {"lattice_angstrom": [[4.984, 0.0, 0.0], [0.0, 8.633, 0.0], [0.497, -4.253, 35.394]], "species": ["H", "H", "H", "H", "H", "H", "V", "V", "V", "V", "V", "V", "H", "H", "H", "H", "H", "H", "H", "H", "H", "H", "H", "H", "V", "V", "V", "V", "V", "V", "O", "O", "O", "O", "O", "O", "Ga", "Ga", "Ga", "O", "O", "O", "O", "O", "O", "Ga", "Ga", "Ga", "Ga", "O", "O", "O", "O", "O", "O", "Ga", "Ga", "Ga", "Ga", "O", "O", "O", "O", "O", "O", "Ga", "Ga", "Ga", "Ga", "O", "O", "O", "O", "O", "O", "Ga", "Ga", "Ga", "Ga", "O", "O", "O", "O", "O", "O", "Ga", "Ga", "Ga", "Ga", "O", "O", "O", "O", "O", "O", "Ga", "Ga", "Ga", "Ga", "O", "O", "O", "O", "O", "O", "Ga", "Ga", "Ga", "Ga", "O", "O", "O", "O", "O", "O", "Ga", "Ga", "Ga", "O", "O", "O", "O", "O", "O", "V", "V", "V", "V", "V", "V", "H", "H", "H", "H", "H", "H", "H", "H", "H", "H", "H", "H", "V", "V", "V", "V", "V", "V", "H", "H", "H", "H", "H", "H", "H", "H", "H", "H", "H", "H", "V", "V", "V", "V", "V", "V", "H", "H", "H", "H", "H", "H", "H", "H", "H", "H", "H", "H", "V", "V", "V", "V", "V", "V", "H", "H", "H", "H", "H", "H"], "cartesian_positions_angstrom": [[4.318, 4.327, -13.562], [1.832, 2.862, -13.548], [1.83, 5.77, -13.541], [4.34, 1.415, -13.528], [4.354, 7.207, -13.521], [1.853, -0.004, -13.509], [3.508, 2.868, -12.944], [0.991, 4.315, -12.944], [3.498, 5.78, -12.918], [1.006, 1.428, -12.873], [3.512, -0.011, -12.849], [1.019, 7.204, -12.848], [2.667, 4.316, -12.341], [0.177, 5.753, -12.236], [2.676, 1.435, -12.228], [0.173, 2.874, -12.228], [2.68, 7.197, -12.148], [0.188, -0.008, -12.136], [3.494, 2.851, -11.176], [0.982, 4.296, -11.161], [3.496, 5.817, -11.125], [0.962, 1.405, -11.067], [3.553, 8.587, -11.034], [1.076, 7.193, -11.015], [2.693, 4.319, -10.552], [0.169, 5.725, -10.39], [2.681, 1.415, -10.387], [0.109, 2.871, -10.345], [2.73, 7.215, -10.21], [0.204, 8.589, -10.199], [1.841, 2.928, -9.33], [4.284, 1.454, -9.312], [4.222, 4.323, -9.291], [1.837, 5.634, -9.277], [4.409, 7.017, -9.109], [1.916, 0.121, -9.132], [2.426, 4.239, -7.947], [4.905, 6.004, -7.441], [2.42, 1.161, -7.42], [0.838, 4.381, -6.908], [3.198, 2.881, -6.872], [3.216, 5.566, -6.77], [3.456, 8.498, -6.716], [0.753, 1.397, -6.729], [0.862, 7.32, -6.681], [-0.029, 2.885, -5.961], [2.489, 7.182, -5.811], [4.989, 0.026, -5.501], [2.509, 4.308, -5.173], [1.706, 8.511, -4.47], [4.212, 1.592, -4.536], [1.513, 2.896, -4.51], [4.26, 4.189, -4.549], [1.734, 5.845, -4.476], [4.014, 7.163, -4.514], [2.492, 1.439, -3.657], [0.0, 5.755, -3.657], [0.0, 2.878, -3.064], [2.492, 7.194, -3.064], [0.757, 4.445, -2.24], [3.249, 2.75, -2.24], [0.979, 1.439, -2.24], [3.249, 0.128, -2.24], [0.757, 7.066, -2.24], [3.471, 5.755, -2.24], [2.492, 4.316, -1.417], [0.0, 0.0, -1.417], [2.492, 1.439, -0.823], [0.0, 5.755, -0.823], [4.228, 1.311, 0.0], [1.736, 3.006, 0.0], [4.005, 4.316, 0.0], [1.736, 5.627, 0.0], [4.228, 7.322, 0.0], [1.513, 8.633, 0.0], [0.0, 2.878, 0.823], [2.492, 7.194, 0.823], [2.492, 4.316, 1.417], [4.984, 8.633, 1.417], [3.249, 5.884, 2.24], [0.757, 4.188, 2.24], [3.471, 2.878, 2.24], [0.757, 1.567, 2.24], [3.249, 8.505, 2.24], [0.979, 7.194, 2.24], [0.0, 5.755, 3.064], [2.492, 1.439, 3.064], [0.0, 2.878, 3.657], [2.492, 7.194, 3.657], [1.725, 2.735, 4.491], [4.226, 4.451, 4.481], [1.523, 5.758, 4.506], [4.234, 7.077, 4.514], [1.743, 0.116, 4.528], [4.002, 1.442, 4.502], [2.49, 4.287, 5.279], [4.986, 8.661, 5.322], [0.007, 5.73, 5.869], [2.489, 1.465, 5.925], [3.289, 3.01, 6.711], [3.26, 5.66, 6.712], [3.472, 8.63, 6.773], [0.978, 4.337, 6.746], [0.775, 1.298, 6.792], [0.715, 7.319, 6.797], [2.471, 7.199, 7.37], [4.991, 2.858, 7.759], [2.509, 4.345, 8.045], [0.034, 8.626, 8.219], [4.136, 4.201, 8.923], [1.546, 3.031, 8.96], [4.242, 1.492, 8.984], [1.784, 5.962, 9.003], [1.788, 8.652, 9.132], [4.176, 7.138, 9.176], [2.571, 1.728, 9.668], [0.098, 5.515, 9.678], [2.574, 7.288, 10.178], [0.583, 4.52, 11.355], [3.081, 2.784, 11.384], [3.155, 5.899, 11.527], [0.776, 7.211, 11.554], [0.713, 1.448, 11.569], [3.16, 8.604, 11.579], [4.793, 2.952, 12.447], [2.268, 4.325, 12.462], [4.888, 0.032, 12.593], [4.822, 5.81, 12.642], [2.326, 1.485, 12.64], [2.313, 7.221, 12.802], [3.919, 4.347, 13.266], [1.449, 2.954, 13.282], [4.037, 1.506, 13.315], [1.497, 5.729, 13.374], [4.02, 7.245, 13.412], [1.507, 0.058, 13.424], [4.821, 2.938, 14.375], [2.326, 4.366, 14.394], [4.836, 0.055, 14.472], [2.333, 1.494, 14.473], [4.831, 5.81, 14.483], [2.342, 7.248, 14.589], [3.985, 4.363, 15.095], [1.492, 2.945, 15.096], [3.999, 1.507, 15.12], [1.506, 5.787, 15.165], [4.013, 7.252, 15.192], [1.497, 0.065, 15.191], [3.154, 2.935, 15.758], [0.653, 4.356, 15.771], [0.668, 1.516, 15.776], [3.176, 5.794, 15.791], [3.176, 0.07, 15.797], [0.688, 7.238, 15.811], [1.505, 2.937, 16.928], [3.994, 1.502, 16.943], [1.507, 5.81, 16.971], [3.999, 4.373, 16.93], [1.505, 0.06, 16.986], [3.997, 7.25, 16.988], [0.67, 4.369, 17.582], [3.162, 2.942, 17.57], [0.675, 7.249, 17.603], [3.168, 5.803, 17.594], [0.669, 1.51, 17.582], [3.168, 0.067, 17.594], [2.333, 1.505, 18.229], [4.831, 0.063, 18.23], [2.332, 4.368, 18.24], [4.82, 2.938, 18.233], [2.342, 7.249, 18.236], [4.83, 5.804, 18.24], [0.683, 4.373, 19.41], [3.171, 2.944, 19.404], [0.672, 7.249, 19.413], [3.17, 5.807, 19.414], [0.674, 1.508, 19.403], [3.161, 0.063, 19.408], [4.831, 5.805, 20.06], [2.339, 4.373, 20.073], [4.826, 0.067, 20.04], [2.333, 7.249, 20.05], [4.83, 2.946, 20.061], [2.333, 1.512, 20.049], [1.504, 2.939, 20.714], [3.996, 1.502, 20.673], [1.509, 5.81, 20.7], [3.999, 4.374, 20.715], [1.506, 0.063, 20.656], [3.999, 7.252, 20.657]]}, "structure_relaxed_in_r2scan": {"lattice_angstrom": [[4.984, 0.0, 0.0], [0.0, 8.633, 0.0], [0.464, -4.268, 35.41]], "species": ["H", "H", "H", "H", "H", "H", "V", "V", "V", "V", "V", "V", "H", "H", "H", "H", "H", "H", "H", "H", "H", "H", "H", "H", "V", "V", "V", "V", "V", "V", "O", "O", "O", "O", "O", "O", "Ga", "Ga", "Ga", "O", "O", "O", "O", "O", "O", "Ga", "Ga", "Ga", "Ga", "O", "O", "O", "O", "O", "O", "Ga", "Ga", "Ga", "Ga", "O", "O", "O", "O", "O", "O", "Ga", "Ga", "Ga", "Ga", "O", "O", "O", "O", "O", "O", "Ga", "Ga", "Ga", "Ga", "O", "O", "O", "O", "O", "O", "Ga", "Ga", "Ga", "Ga", "O", "O", "O", "O", "O", "O", "Ga", "Ga", "Ga", "Ga", "O", "O", "O", "O", "O", "O", "Ga", "Ga", "Ga", "Ga", "O", "O", "O", "O", "O", "O", "Ga", "Ga", "Ga", "O", "O", "O", "O", "O", "O", "V", "V", "V", "V", "V", "V", "H", "H", "H", "H", "H", "H", "H", "H", "H", "H", "H", "H", "V", "V", "V", "V", "V", "V", "H", "H", "H", "H", "H", "H", "H", "H", "H", "H", "H", "H", "V", "V", "V", "V", "V", "V", "H", "H", "H", "H", "H", "H", "H", "H", "H", "H", "H", "H", "V", "V", "V", "V", "V", "V", "H", "H", "H", "H", "H", "H"], "cartesian_positions_angstrom": [[4.322, 4.33, -13.563], [1.84, 2.861, -13.552], [1.837, 5.774, -13.546], [4.344, 1.413, -13.531], [4.361, 7.207, -13.526], [1.865, -0.003, -13.517], [3.519, 2.866, -12.942], [1.0, 4.315, -12.947], [3.503, 5.783, -12.916], [1.011, 1.423, -12.882], [3.524, -0.015, -12.851], [1.022, 7.21, -12.856], [2.672, 4.323, -12.308], [0.179, 5.763, -12.202], [2.678, 1.43, -12.204], [0.172, 2.875, -12.194], [2.686, 7.207, -12.098], [0.189, -0.013, -12.084], [3.465, 2.881, -11.138], [0.96, 4.302, -11.117], [3.489, 5.813, -11.089], [0.946, 1.435, -11.016], [3.522, 8.608, -10.998], [1.048, 7.195, -10.954], [2.661, 4.346, -10.532], [0.151, 5.717, -10.379], [2.663, 1.442, -10.398], [0.072, 2.903, -10.341], [2.726, 7.213, -10.208], [0.152, 8.625, -10.194], [1.824, 2.939, -9.288], [4.248, 1.47, -9.266], [4.186, 4.348, -9.235], [1.808, 5.651, -9.218], [4.402, 7.031, -9.084], [1.908, 0.138, -9.112], [2.443, 4.249, -7.932], [4.916, 6.006, -7.455], [2.424, 1.163, -7.453], [0.862, 4.389, -6.855], [3.199, 2.891, -6.833], [3.233, 5.573, -6.738], [3.447, 8.525, -6.673], [0.775, 1.401, -6.696], [0.853, 7.305, -6.638], [-0.028, 2.886, -5.953], [2.496, 7.182, -5.802], [4.995, 0.032, -5.496], [2.5, 4.306, -5.185], [1.705, 8.508, -4.445], [4.217, 1.592, -4.513], [1.516, 2.903, -4.477], [4.247, 4.186, -4.522], [1.741, 5.844, -4.45], [4.012, 7.172, -4.486], [2.492, 1.439, -3.657], [0.0, 5.755, -3.657], [0.0, 2.878, -3.064], [2.492, 7.194, -3.064], [0.757, 4.445, -2.24], [3.249, 2.75, -2.24], [0.979, 1.439, -2.24], [3.249, 0.128, -2.24], [0.757, 7.066, -2.24], [3.471, 5.755, -2.24], [2.492, 4.316, -1.417], [0.0, 0.0, -1.417], [2.492, 1.439, -0.823], [0.0, 5.755, -0.823], [4.228, 1.311, 0.0], [1.736, 3.006, 0.0], [4.005, 4.316, 0.0], [1.736, 5.627, 0.0], [4.228, 7.322, 0.0], [1.513, 8.633, 0.0], [0.0, 2.878, 0.823], [2.492, 7.194, 0.823], [2.492, 4.316, 1.417], [4.984, 8.633, 1.417], [3.249, 5.884, 2.24], [0.757, 4.188, 2.24], [3.471, 2.878, 2.24], [0.757, 1.567, 2.24], [3.249, 8.505, 2.24], [0.979, 7.194, 2.24], [0.0, 5.755, 3.064], [2.492, 1.439, 3.064], [0.0, 2.878, 3.657], [2.492, 7.194, 3.657], [1.728, 2.739, 4.471], [4.225, 4.454, 4.461], [1.519, 5.756, 4.481], [4.236, 7.077, 4.49], [1.738, 0.12, 4.501], [4.003, 1.439, 4.48], [2.49, 4.291, 5.277], [4.985, 8.66, 5.322], [0.008, 5.736, 5.874], [2.489, 1.466, 5.927], [3.291, 3.019, 6.677], [3.248, 5.668, 6.678], [3.468, 8.626, 6.733], [0.98, 4.331, 6.713], [0.766, 1.301, 6.76], [0.729, 7.324, 6.766], [2.481, 7.205, 7.396], [4.985, 2.857, 7.752], [2.501, 4.348, 8.033], [0.034, 8.63, 8.21], [4.143, 4.22, 8.874], [1.556, 3.006, 8.914], [4.213, 1.491, 8.941], [1.764, 5.954, 8.971], [1.79, 8.643, 9.084], [4.142, 7.134, 9.109], [2.565, 1.731, 9.709], [0.083, 5.518, 9.691], [2.554, 7.283, 10.167], [0.601, 4.515, 11.324], [3.098, 2.778, 11.355], [3.194, 5.893, 11.462], [0.823, 7.199, 11.483], [0.764, 1.446, 11.503], [3.183, 8.609, 11.522], [4.851, 2.919, 12.435], [2.28, 4.334, 12.451], [4.933, 0.015, 12.581], [4.852, 5.832, 12.619], [2.348, 1.47, 12.64], [2.352, 7.206, 12.772], [3.958, 4.352, 13.196], [1.485, 2.937, 13.239], [4.062, 1.48, 13.257], [1.518, 5.739, 13.329], [4.05, 7.249, 13.358], [1.542, 0.035, 13.379], [4.821, 2.931, 14.325], [2.323, 4.344, 14.34], [4.839, 0.044, 14.433], [2.333, 1.489, 14.445], [4.831, 5.79, 14.442], [2.338, 7.23, 14.549], [3.988, 4.343, 15.096], [1.487, 2.935, 15.092], [4.001, 1.497, 15.122], [1.508, 5.77, 15.157], [4.012, 7.239, 15.186], [1.492, 0.054, 15.182], [3.147, 2.923, 15.757], [0.65, 4.346, 15.766], [0.668, 1.507, 15.771], [3.174, 5.779, 15.786], [3.172, 0.059, 15.792], [0.689, 7.223, 15.802], [1.494, 2.923, 16.908], [3.983, 1.492, 16.926], [1.498, 5.796, 16.949], [3.988, 4.357, 16.912], [1.496, 0.048, 16.964], [3.986, 7.236, 16.968], [0.661, 4.355, 17.576], [3.15, 2.927, 17.574], [0.666, 7.236, 17.593], [3.158, 5.789, 17.59], [0.661, 1.493, 17.576], [3.159, 0.052, 17.591], [2.322, 1.493, 18.238], [4.821, 0.051, 18.241], [2.32, 4.357, 18.248], [4.809, 2.926, 18.243], [2.331, 7.237, 18.243], [4.819, 5.793, 18.248], [0.67, 4.361, 19.406], [3.159, 2.93, 19.402], [0.658, 7.236, 19.408], [3.157, 5.794, 19.411], [0.66, 1.494, 19.401], [3.147, 0.051, 19.406], [4.818, 5.794, 20.074], [2.329, 4.36, 20.076], [4.812, 0.05, 20.056], [2.32, 7.235, 20.059], [4.818, 2.932, 20.074], [2.32, 1.498, 20.059], [1.49, 2.93, 20.738], [3.981, 1.491, 20.7], [1.495, 5.795, 20.724], [3.985, 4.364, 20.742], [1.492, 0.051, 20.681], [3.982, 7.239, 20.686]]}}], "notes_on_the_results": {"notes": ["in cell 1 the two interfaces together hold much more O than the semiconductor's formula gives, as the search could add and remove atoms; a real contact with less O to draw on could have another barrier", "a negative interface energy may mean that the two crystals gain by reacting, or may come from where a free chemical potential was put in its range. The barrier is that of the arrangements found, and another search could give a different one", "the search could add or remove atoms at the chemical potentials given, as if from a reservoir, and the interface energy includes what that gained; had the two crystals been their only source, with pure elements left over, the same cells would give 1.00 J/m², or less if those elements reacted in turn"]}, "run_times": ["structure search with the learned potential PET-MAD (190 atoms): 1,518 s on 16 vCPUs (AMD EPYC).", "r²SCAN relaxation in our DFT code (190 atoms): 439 s on 16 vCPUs (Intel Xeon).", "r²SCAN single point in our DFT code (190 atoms): 913 s on 16 vCPUs (Intel Xeon)."]}